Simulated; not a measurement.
{"formula": "C11H10Br2O3", "space_group": "P2_1", "property": "Bader charges", "method": {"name": "r²SCAN+rVV10, with Bader's analysis of the density", "program": "our DFT code", "known_error": "In our tests on over 100 crystals, our DFT code's and VASP's mean charges of an element differed by 0.01 e in the median, and by about 0.3 e at most, in perchlorates, where our DFT code's match a calculation with all the electrons."}, "notes": ["Sites are numbered by element in the order of the structure's list, and are given only where an element's atoms differ by 0.05 e or more.", "A Bader charge is not an oxidation state: in a salt it's usually smaller, and in an alloy it also counts how the atoms share the space.", "Our own script averages the atoms' charges, and gives any maximum of the density on a bond between two like atoms of a non-metal or metalloid to those atoms.", "The remaining notes are on the crystal's structure and ground state.", "In a crystal of molecules, the gap in r²SCAN+rVV10 was typically 35 to 45% narrower than by G₀W₀ in our tests."], "structure": {"cell": {"a": 6.93, "b": 8.201, "c": 9.927, "beta": 109.63}, "sites": [["C", "2a", -0.0104, 0.0004, 0.1621], ["C", "2a", 0.0923, 0.5946, 0.3021], ["C", "2a", 0.0998, 0.864, 0.2619], ["C", "2a", 0.1338, 0.1036, 0.1094], ["C", "2a", 0.1949, 0.6085, 0.4643], ["C", "2a", 0.1926, 0.904, 0.4222], ["C", "2a", 0.231, 0.7791, 0.5162], ["C", "2a", 0.2562, 0.6221, 0.2348], ["C", "2a", 0.2656, 0.7814, 0.2145], ["C", "2a", 0.2647, 1, 0.0458], ["C", "2a", 0.3986, 0.8821, 0.1571], ["H", "2a", 0.0053, 0.4816, 0.2758], ["H", "2a", 0.0411, 0.188, 0.0285], ["H", "2a", 0.0974, 0.5753, 0.7878], ["H", "2a", 0.1219, 0.4399, 0.9297], ["H", "2a", 0.167, 0.9286, 0.9551], ["H", "2a", 0.234, 0.1775, 0.1965], ["H", "2a", 0.354, 0.528, 0.2173], ["H", "2a", 0.3643, 0.0765, 0.0076], ["H", "2a", 0.3501, 0.2646, 0.834], ["H", "2a", 0.5003, 0.9551, 0.2455], ["O", "2a", 0.0401, 0.2314, 0.7454], ["O", "2a", 0.2497, 0.4897, 0.5408], ["O", "2a", 0.4832, 0.2855, 0.9048], ["Br", "2a", 0.2494, 0.1214, 0.4793], ["Br", "2a", 0.3421, 0.8035, 0.7169]], "relaxed_in": "r²SCAN+rVV10", "starting_structure": "a measured one from the Crystallography Open Database"}, "values": {"mean_charges_e": {"C": 0.22, "H": 0.1, "O": -1.14, "Br": 0.01}, "charges_of_unlike_sites_e": {"C1": 0.01, "C2": 0.49, "C3": 0.5, "C4": 0.01, "C5": 1.06, "C6": -0.06, "C7": -0.05, "C8": -0.06, "C9": -0.09, "C10": 0.01, "C11": 0.55, "H1": 0.09, "H2": 0.02, "H3": 0.04, "H4": 0.04, "H5": -0.01, "H6": 0.01, "H7": 0.11, "H8": 0.06, "H9": 0.6, "H10": 0.08, "O1": -1.08, "O2": -1.19, "O3": -1.16, "Br1": 0.04, "Br2": -0.02}, "mean_basin_volumes_Å3": {"C": 8.2, "H": 6.0, "O": 16.3, "Br": 32.5}}, "ground_state": {"method": "r²SCAN+rVV10", "program": "our DFT code", "energy_above_hull_meV_per_atom": 302, "magnetic_order": "none"}, "notes_on_the_results": {"notes": ["The remaining notes are on the crystal's structure and ground state.", "Its volume ends 5% smaller than in the measured structure from which it began. The calculation leaves out thermal and zero-point expansion."]}, "run_times": {"this_property": ["Our DFT code, r²SCAN+rVV10 single point with Bader charges (52 atoms, 72 k-points): 58 s on 16 vCPUs (Intel Xeon)."]}}